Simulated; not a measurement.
{"formula": "Ca6Ag3N", "space_group": "P2_1/c", "property": "plasma frequency and Fermi velocity", "method": {"name": "r²SCAN", "program": "The DFT code and BoltzTraP2 26.3.1", "known_error": "In our tests on 28 metals, its plasma frequencies missed the measured ones by 13% in the median and were mostly too high, most of all in the magnets Fe and FeSn, at 1.7 and 2.6 times the measured."}, "notes": ["BoltzTraP2 interpolated the bands from 2219 irreducible k-points. The sums over the Fermi surface are at 300 K, without spin–orbit coupling. The plasma frequency is Drude's, unscreened. All electrons are taken to have one mean free path λ, which isn't calculated. Correlations that make electrons heavier are left out."], "structure": {"cell": {"a": 6.942, "b": 7.729, "c": 11.767, "beta": 121.44}, "sites": [["Ca", "4e", 0.1567, 0.1597, 0.4505], ["Ca", "4e", 0.2958, 0.7174, 0.4414], ["Ca", "4e", 0.4008, 0.0358, 0.2723], ["Ag", "2a", 0, 0, 0], ["Ag", "4e", 0.1971, 0.0972, 0.7461], ["N", "2d", 0.5, 0, 0.5]], "relaxed_in": "r²SCAN", "starting_structure": "a calculated one from the Alexandria database"}, "values": {"plasma_frequency_eV": 1.7, "rms_fermi_velocity_1e5_m_per_s": 2.57, "resistivity_times_mean_free_path_1e-16_ohm_m2": 47.4, "lowest_plasma_frequency_eV": 1.45, "highest_plasma_frequency_eV": 1.91, "resistivity_times_mean_free_path_along_best_axis_1e-16_ohm_m2": 41.6, "resistivity_times_mean_free_path_along_worst_axis_1e-16_ohm_m2": 61.1}, "ground_state": {"method": "r²SCAN", "program": "dft", "energy_above_hull_meV_per_atom": 68, "magnetic_order": "none"}, "notes_on_the_results": {"notes": ["The plasma frequency is 1.91 eV at 12° from c, 1.70 along b and 1.45 at 12° from the normal to the bc plane, with a root mean square of 1.70. On their own k-mesh, these sums have 0.45 states per eV and atom at the Fermi level.", "The resistivity times λ is 41.6 × 10⁻¹⁶ Ω m² at 10° from c, 43.8 along b and 61.1 at 10° from the normal to the bc plane, with a harmonic mean of 47.4."]}, "run_times": {"this_property": ["r²SCAN single point with band energies, 10 runs (20 atoms, 90 k-points): from 25 s (bands at 45 k-points) to 2.5 min (bands at 1,109 k-points) on 16 vCPUs, summing to 12 min.", "BoltzTraP2, band interpolation and Boltzmann transport, 5 runs (20 atoms, 8 bands): from 2 s (45 irreducible k-points) to 18 s (2,219 irreducible k-points) on 4 vCPUs (Intel Xeon), summing to 28 s.", "Together these used 3.2 vCPU-hours."]}}